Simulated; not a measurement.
{"formula": "Ca2Fe22O33", "space_group": "P1", "property": "a calculation that gave no result", "of": {"calculation": "magnetocrystalline anisotropy", "settings": {"functional": "r2SCAN", "self-consistent": false}}, "method": {"name": "magnetocrystalline anisotropy, for the crystal as relaxed in r²SCAN+U (U = 2.5 eV on Fe)", "program": "dft"}, "notes": ["The remaining notes are on the crystal's structure and ground state.", "In our tests on oxides, the gap in r²SCAN with a U missed measured ones by 0.5 eV on average, and was about as often too wide as too narrow.", "r²SCAN+U can choose the wrong magnetic order, or give one to a crystal that really has none.", "With a U, an order of the d orbitals can distort a crystal far more than it really does."], "caution": "The crystal's structure or ground state is in some doubt; see the notes after the results.", "structure": {"cell": {"a": 5.932, "b": 5.941, "c": 20.951, "alpha": 82.11, "beta": 82.01, "gamma": 60.18}, "sites": [["Ca", "1a", 0, 0, 0], ["Ca", "1a", 0.0928, 0.0908, 0.7069], ["Fe", "1a", 0.0464, 0.045, 0.3534], ["Fe", "1a", 0.0462, 0.5451, 0.3534], ["Fe", "1a", 0.0471, 0.3648, 0.8533], ["Fe", "1a", 0.1363, 0.6126, 0.591], ["Fe", "1a", 0.1624, 0.155, 0.5034], ["Fe", "1a", 0.2534, 0.2545, 0.2353], ["Fe", "1a", 0.342, 0.3434, 0.9673], ["Fe", "1a", 0.3865, 0.7022, 0.8534], ["Fe", "1a", 0.4226, 0.4248, 0.7117], ["Fe", "1a", 0.4493, 0.474, 0.117], ["Fe", "1a", 0.4751, 0.9578, 0.1156], ["Fe", "1a", 0.5148, 0.5186, 0.44], ["Fe", "1a", 0.5463, 0.0453, 0.3534], ["Fe", "1a", 0.5779, 0.5716, 0.2668], ["Fe", "1a", 0.6209, 0.6383, 0.59], ["Fe", "1a", 0.6416, 0.1319, 0.591], ["Fe", "1a", 0.6699, 0.6643, 0.9951], ["Fe", "1a", 0.7089, 0.0416, 0.8536], ["Fe", "1a", 0.7515, 0.7466, 0.7395], ["Fe", "1a", 0.8394, 0.8353, 0.4716], ["Fe", "1a", 0.9301, 0.9352, 0.2035], ["Fe", "1a", 0.9567, 0.4532, 0.1158], ["O", "1a", 0.0054, 0.407, 0.9521], ["O", "1a", 0.0472, 0.0232, 0.8529], ["O", "1a", 0.0868, 0.4587, 0.7546], ["O", "1a", 0.1098, 0.6006, 0.1727], ["O", "1a", 0.1185, 0.1164, 0.174], ["O", "1a", 0.1844, 0.7017, 0.408], ["O", "1a", 0.1993, 0.1789, 0.4105], ["O", "1a", 0.2834, 0.7446, 0.6435], ["O", "1a", 0.311, 0.312, 0.0636], ["O", "1a", 0.3122, 0.2786, 0.6435], ["O", "1a", 0.3446, 0.8094, 0.0634], ["O", "1a", 0.3935, 0.3715, 0.8621], ["O", "1a", 0.3939, 0.9064, 0.2992], ["O", "1a", 0.4025, 0.6401, 0.9503], ["O", "1a", 0.4032, 0.3804, 0.2953], ["O", "1a", 0.4559, 0.685, 0.7566], ["O", "1a", 0.4848, 0.4805, 0.532], ["O", "1a", 0.4948, 0.9774, 0.5349], ["O", "1a", 0.5976, 0.1184, 0.1719], ["O", "1a", 0.6079, 0.6099, 0.1748], ["O", "1a", 0.6355, 0.0072, 0.9506], ["O", "1a", 0.689, 0.7101, 0.4115], ["O", "1a", 0.6914, 0.0838, 0.7564], ["O", "1a", 0.6989, 0.1838, 0.4077], ["O", "1a", 0.7025, 0.7267, 0.8451], ["O", "1a", 0.7475, 0.3093, 0.6437], ["O", "1a", 0.7796, 0.3452, 0.0636], ["O", "1a", 0.7815, 0.7786, 0.6433], ["O", "1a", 0.8102, 0.7813, 0.0628], ["O", "1a", 0.8932, 0.9115, 0.2963], ["O", "1a", 0.9082, 0.3882, 0.2988], ["O", "1a", 0.9765, 0.4898, 0.5342], ["O", "1a", 0.9791, 0.9687, 0.5328]], "relaxed_in": "r²SCAN+U (U = 2.5 eV on Fe)", "starting_structure": "a measured one from the Crystallography Open Database"}, "ground_state": {"method": "r²SCAN+U", "program": "dft", "energy_above_hull_meV_per_atom": 18, "magnetic_order": "ferrimagnetic"}, "notes_on_the_results": {"notes": ["The anisotropy is not settled, since the spins' response to spin–orbit coupling comes out unstable. An unstable response may be the method's fault, or the calculated collinear order may be no minimum.", "The remaining notes are on the crystal's structure and ground state.", "An atom of Fe has a shortest bond of 2.04 Å, against 2.18 in the starting structure.", "The crystal's relaxation began in space group R32 with 57 atoms in the primitive cell, and didn't keep that symmetry."]}, "run_times": {"this_calculation": ["r²SCAN single point with force-theorem magnetic anisotropy, stopped by an error, 2 runs (57 atoms, 30 k-points, spin-polarised): 22 min each on 16 vCPUs (AMD EPYC).", "r²SCAN single point with force-theorem magnetic anisotropy, stopped by an error (57 atoms, 30 k-points, spin-polarised): 37 min on 32 vCPUs (AMD EPYC).", "Together these used 31 vCPU-hours."]}}